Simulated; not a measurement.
{"formula": "TlAcOBr2", "space_group": "P4/nmm", "property": "effective masses", "method": {"name": "r²SCAN+rVV10 without spin–orbit coupling or phonons, as the bare bands' conductivity masses, averaged over each edge's carriers at 300 K", "program": "The DFT code and BoltzTraP2 26.3.1", "known_error": "In our tests against HSE06 with spin–orbit coupling, r²SCAN's mean masses were 8% off for the electrons of 12 semiconductors and 13% off for the holes of nine, which were mostly too light."}, "notes": ["A carrier's mass is the harmonic mean over directions.", "The distance to the next band is the least at one k-point, among the states within 0.1 eV of the edge.", "Spin–orbit coupling on its heavy atoms can change the masses markedly.", "Values are capped at 50 mₑ. A heavier mass is only rough, and the interpolation's noise can make it far too light.", "Coordinates of k are in the reciprocal axes of the conventional cell.", "The remaining notes are on the crystal's structure and ground state.", "The gap in r²SCAN+rVV10 is typically 20 to 30% too narrow, by our tests."], "structure": {"origin_choice": 2, "cell": {"a": 4.283, "c": 17.038}, "sites": [["Tl", "2c", 0.25, 0.25, 0.3819], ["Ac", "2c", 0.25, 0.25, 0.9268], ["O", "2a", 0.75, 0.25, 0], ["Br", "2c", 0.25, 0.25, 0.1648], ["Br", "2c", 0.25, 0.25, 0.5699]], "relaxed_in": "r²SCAN+rVV10", "starting_structure": "a calculated one from the Alexandria database"}, "values": {"electron_mass_mₑ": 0.4, "electron_masses_by_direction_mₑ": {"in the ab plane": 0.43, "along c": 0.35}, "electron_density_of_states_mass_mₑ": 0.39, "effective_density_of_conduction_states_at_300_K_per_cm3": 6.2e+18, "conduction_bottom_at": "Z", "distance_to_the_next_conduction_band_eV": 0.31, "hole_mass_mₑ": 0.7, "hole_masses_by_direction_mₑ": {"in the ab plane": 0.47, "along c": "over 50"}, "hole_density_of_states_mass_mₑ": 2.7, "effective_density_of_valence_states_at_300_K_per_cm3": 1.1e+20, "valence_top_at": "near k = (0.41, 0, 0)", "distance_to_the_next_valence_band_eV": 0.08}, "ground_state": {"method": "r²SCAN+rVV10", "program": "dft", "energy_above_hull_meV_per_atom": 96, "magnetic_order": "none"}, "notes_on_the_results": {"notes": ["Holes, whose edge lies at a point near k = (0.41, 0, 0): 0.47 mₑ in the ab plane and over 1600 along c, with a harmonic mean of 0.70. Their density-of-states mass, with all bands and valleys, is 2.75 mₑ. At the edge's own wavevector, the next band lies 0.36 eV lower. Among the states within 0.1 eV of the edge, that vertical distance falls to about 0.08 eV."]}, "run_times": {"this_property": ["r²SCAN+rVV10 single point with band energies, 2 runs (10 atoms, 32 k-points): 25 s (bands at 1 k-point) and 37 s (bands at 30 k-points) on 4 vCPUs (Intel Xeon).", "r²SCAN+rVV10 single point with band energies, 5 runs (10 atoms, 32 k-points): from 26 s (bands at 320 k-points) to 36 s (bands at 135 k-points) on 16 vCPUs (Intel Xeon), summing to 2.5 min.", "BoltzTraP2, band interpolation and Boltzmann transport (10 atoms, 5 bands, 564 irreducible k-points): 9 s on 4 vCPUs (Intel Xeon).", "Together these used 45 vCPU-minutes."]}}